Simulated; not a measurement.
{"formula": "La", "space_group": "P6_3/mmc", "property": "the bulk modulus, at the volume where the RPA's energy is least", "method": {"name": "the RPA on the bulk modulus, starting from the crystal as relaxed in r²SCAN", "program": "our DFT code", "by_quantity": ["bulk modulus: RPA"], "in_general": "Exact exchange plus correlation in the random-phase approximation (RPA), on r²SCAN's orbitals, at five volumes, without vibrations. The ground state's own method gives the curve's shape. Against measurements listed by Goldzak et al. (2022) and Levämäki et al. (2014), it missed on average by 2% for seven simple insulators, 4% for ten nonmagnetic transition metals and 7% for five soft metals. r²SCAN missed by 3, 8 and 6%. VASP gives the exchange and correlation energies, or our DFT code for a soft metal, and in a check the other repeats them. Our own scripts choose the cells, combine and extrapolate the runs, and fit the curve.", "caveats": ["The error is judged from the energies' scatter and their changes with the settings, and from the error of the volume, on which a modulus depends steeply. It leaves out the RPA's own error."]}, "notes": ["The error is judged from the energies' scatter and their changes with the settings, and from the error of the volume, on which a modulus depends steeply. It leaves out the RPA's own error. The calculations went as far as 98 k-points."], "values": {"bulk_modulus_by_the_RPA_in_GPa": 28}, "structure": {"cell": {"a": 3.781, "c": 12.035}, "sites": [["La", "2a", 0, 0, 0], ["La", "2c", "1/3", "2/3", 0.25]], "relaxed_in": "r²SCAN", "starting_structure": "a measured one from the Crystallography Open Database"}, "notes_on_the_results": {"notes": ["Our DFT code calculated the energy by the RPA, with exact exchange, on r²SCAN's orbitals, at 30.51, 33.71, 37.26, 41.18 and 45.51 Å³ per atom. The cell's shape changes as it does under a slight pressure in r²SCAN.", "Bulk modulus by the RPA: 28 ± 1 GPa, at zero pressure and without vibrations. That is at 38.44 Å³ per atom, where its energy is least.", "From the same cells r²SCAN gives 23 GPa, at its own 37.26 Å³ per atom, and 21 at the RPA's volume.", "At those volumes the RPA's energy lies 183, 55, 0, 12 and 93 meV per atom above the lowest of them, and r²SCAN's figures are 108, 26, 0, 27 and 107.", "r²SCAN's curve is scaled and tilted to fit the RPA's energies, which scatter about it by 0.5 meV per atom. The symmetry is kept, so nothing here tests whether the crystal is stable."], "on_the_method": {"uncertainty_of_the_calculation": {"bulk modulus": "0.9 GPa"}}}, "run_times": {"this_calculation": ["Our DFT code, r²SCAN relaxation in a fixed cell, 7 runs (4 atoms, 1,800 k-points, 1 step): 6 to 15 s each on 16 vCPUs, summing to 81 s.", "Our DFT code, RPA@r²SCAN total energy at reduced cutoffs with its ground state, 4 runs (4 atoms, 50 k-points, 200 eV response cutoff): from 11 min (306 empty bands) to 21 min (374 empty bands) on 16 vCPUs, summing to 60 min.", "Our DFT code, RPA@r²SCAN total energy at reduced cutoffs with its ground state, 6 runs (4 atoms, 200 eV response cutoff): from 15 min (50 k-points, 413 empty bands) to 78 min (98 k-points, 413 empty bands) on 32 vCPUs, summing to 4.5 h.", "Our DFT code, r²SCAN single point, 5 runs (4 atoms, 800 eV cutoff): from 11 s (1,805 k-points) to 35 s (2,646 k-points) on 4 vCPUs (AMD EPYC), summing to 1.7 min.", "Our DFT code, RPA@r²SCAN total energy with its ground state, 5 runs (4 atoms, 50 k-points, 400 eV response cutoff): from 13 min (784 empty bands) to 72 min (1,169 empty bands) on 32 vCPUs, summing to 2.7 h.", "Together these used 246 vCPU-hours."]}}